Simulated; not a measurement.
{"what": "Modifying a surface, as before an etch: added O, on bare β-Mo₂N(001)", "coverage": "12 O atoms in the cell, which is 8.3 per nm², or 3/2 for each (1×1) cell of the unreconstructed face", "series": "The coverage changes, through 1, 4, 8, 12, 16, 24 and 32 in the cell.", "method": "Plane-wave PAW DFT in our DFT code, with a smooth cutoff centred on 570 eV, a Γ-centred 3×3 mesh, a dipole correction, and Gaussian smearing of 0.2 eV, extrapolated to zero. Slabs and gases were relaxed in r²SCAN+rVV10. RPBE and rev-vdW-DF2 are single points on the r²SCAN+rVV10 structures and lattice, and of those only rev-vdW-DF2 has dispersion. The cell keeps the untreated lattice, so a modified layer can be strained. Energies have no zero-point, thermal or spin–orbit terms, and none is a barrier. Each slab's energy had a search for lower electronic states, spin-polarised ones included. Each gas is the lowest of a few shapes, in each functional's own lowest spin, which needn't be the measured ground state.", "starting_surface": "Mo₆₄N₃₂, over 144.3 Å². The slab was cut from the bulk crystal, with 4 atomic layers. The lowest 2 are held at the bulk's places. The best arrangements from annealing with the learned potential PET-MAD-S were at most 0.01 eV lower in DFT. In r²SCAN+rVV10 this slab is slightly lower with weak magnetic moments, which may be an artefact of the functional.", "search": "Basin hopping with short anneals, on the learned potentials PET-MAD-XS and PET-MAD-S (1.6), which have no spin, tried 17,667 structures, with the added atoms on the surface, in its bonds and beneath it. From the lowest, 200 more were tried on another learned potential. The surface's own atoms could move, but none was added or lost. A structure didn't count if a molecule had come off, if two like added atoms had bonded, if one lay among the held atoms, or if it stood over 6 Å above the starting top. DFT calculated 8 of them and relaxed 7, with PET-MAD-S choosing the optimiser's steps. 11 others went uncalculated, for want of time. The lowest in this cell needn't be the real surface's form, nor one that it can reach.", "known_errors": "This surface's values haven't been checked against measurements. On elemental metals, r²SCAN+rVV10 overbound 14 measured adatoms by a mean 12% of their bonds (0.41 eV), and RPBE erred by 5%. Against nine measured enthalpies of reactions among main-group gases, the bare electronic energies were off by a mean 2% (0.16 eV) in r²SCAN+rVV10, 8% in RPBE, 5% in rev-vdW-DF2 and 2% in HSE06. Against four of tungsten's fluorides, which also lack spin–orbit coupling, r²SCAN+rVV10 overbound by a mean 7% (0.9 eV). Removal energies haven't been checked against measurements, and aren't etch rates. They can jump by several eV between coverages, with how well the hole heals. Of about 1,600 whose remaining atoms another calculation also reached, a fifth were over 10% lower with the rest in its lowest known form. RPBE's removal energies can be far below the others'. In one test each on Si, TiN and HfO₂, relaxing the slabs in RPBE at its own volume raised them by 1, 5 and 19% (up to 0.65 eV), which closed under a fifth of that difference. A second search, twice as hard and from another seed, ended over 0.05 eV a cell above or below the first in 3 of 78 plain overlayers, and in 33 of 76 rebuilt layers. Those 33 differed by a median 3% of the mean reaction energy (0.04 eV), and four by over 10%. On the same structures and one k-point, VASP differed from our DFT code by a mean 0.7% in both 173 reaction energies (0.01 eV) and 100 removal energies (0.03 eV). Lower structures can still have been missed. A rebuilt layer's shift of levels depends on the structure that its search ended in, which all the methods share. In 76 such layers a second search moved it by a mean 22% (0.24 eV) in r²SCAN+rVV10, and by up to 2 eV, with a change of sign. It moved 78 plain overlayers' shifts by a mean 4%, and seven of those by 0.05 to 0.5 eV.", "doubts": ["Some of these results are doubtful; see the notes after them."], "lowest_structure_in_r²SCAN+rVV10": "Back bonds broken in the cell: 12. Added atoms that lie beneath a neighbour: 0. Atoms other than H, N, O, S and halogens that lie over 1.2 Å from the starting places that they best match: 4 Mo (up to 1.9 Å). New bonds among the surface's own atoms: 8 Mo–N.", "reaction_energies_eV (negative is downhill)": [{"reaction": "1/2 O₂(g) → O(surface)", "mean_from_the_starting_surface": {"r²SCAN+rVV10": -3.36, "RPBE": -2.69, "rev-vdW-DF2": -3.22}, "methods_on_its_sign": "they agree", "mean_from_8_to_12_in_the_cell": {"r²SCAN+rVV10": -3.44, "RPBE": -2.55, "rev-vdW-DF2": -3.23}}, {"reaction": "O(g) → O(surface)", "mean_from_the_starting_surface": {"r²SCAN+rVV10": -6.19, "RPBE": -5.58, "rev-vdW-DF2": -6.3}, "methods_on_its_sign": "they agree"}, {"reaction": "H₂O(g) → O(surface) + H₂(g)", "mean_from_the_starting_surface": {"r²SCAN+rVV10": -0.88, "RPBE": -0.33, "rev-vdW-DF2": -0.8}, "methods_on_its_sign": "they agree"}], "taking_off_an_atom": {"about": "The energy to take one atom of the surface into the gas, alone or with ligands from within 5 Å. PET-MAD-S ranked up to 12 unlike atoms that have enough within that reach, mostly with only their own and the nearest others, and DFT relaxed what the easiest of those left behind. That had no further search, so each value is an upper bound on its reaction's energy in this cell. A lone atom was taken from a modified site. Bonds and moves are net changes, since a like atom can drop into the hole. Only these products were tried.", "from_this_surface": [{"leaves_as": "Mo(g)", "its_unpaired_electrons_in_r²SCAN+rVV10": 6, "energy_eV": {"r²SCAN+rVV10": 6.27, "RPBE": 5.52, "rev-vdW-DF2": 7.18}, "methods_on_the_sign": "they agree", "bonds_cut": {"Mo–N": 2, "Mo–Mo": 1, "Mo–O": 2}, "net_bonds_gained_by_the_rest": {"Mo–O": -1}, "atoms_tried": 12, "largest_move_of_the_rest_Å": 0.36, "doubts": ["Some of these results are doubtful; see the notes after them."], "notes_on_the_results": {"doubts": ["It's magnetic in r²SCAN+rVV10 (8.8 μB over all atoms) but hardly or not at all in RPBE, so that may be r²SCAN's known excess of magnetism."]}}, {"leaves_as": "MoO₃(g)", "its_unpaired_electrons_in_r²SCAN+rVV10": 0, "energy_eV": {"r²SCAN+rVV10": 7.32, "RPBE": 4.58, "rev-vdW-DF2": 6.72}, "methods_on_the_sign": "they agree", "bonds_cut": {"Mo–N": 1, "Mo–O": 5}, "net_bonds_gained_by_the_rest": {"Mo–O": -1}, "its_ligands": "It had 3 of its 3 ligands already.", "atoms_tried": 12, "largest_move_of_the_rest_Å": 0.65, "doubts": ["Some of these results are doubtful; see the notes after them."], "notes_on_the_results": {"doubts": ["It's magnetic in r²SCAN+rVV10 (7.4 μB over all atoms) but hardly or not at all in RPBE, so that may be r²SCAN's known excess of magnetism.", "In r²SCAN+rVV10 the program warned of: unconfirmed state.", "In RPBE the program warned of: unconfirmed state.", "In rev-vdW-DF2 the program warned of: unconfirmed state."]}}, {"leaves_as": "NO(g)", "its_unpaired_electrons_in_r²SCAN+rVV10": 1, "energy_eV": {"r²SCAN+rVV10": 5.85, "RPBE": 4.63, "rev-vdW-DF2": 5.84}, "methods_on_the_sign": "they agree", "bonds_cut": {"Mo–N": 6, "Mo–O": 2}, "net_bonds_gained_by_the_rest": {"Mo–O": -1}, "its_ligands": "It had none of its 1 ligand, and took 1 from other atoms.", "atoms_tried": 12, "largest_move_of_the_rest_Å": 0.48, "doubts": ["Some of these results are doubtful; see the notes after them."], "notes_on_the_results": {"doubts": ["It's magnetic in r²SCAN+rVV10 (7.7 μB over all atoms) but hardly or not at all in RPBE, so that may be r²SCAN's known excess of magnetism."]}}], "from_the_starting_surface": [{"leaves_as": "Mo(g)", "its_unpaired_electrons_in_r²SCAN+rVV10": 6, "energy_eV": {"r²SCAN+rVV10": 6.78, "RPBE": 6.46, "rev-vdW-DF2": 7.76}, "methods_on_the_sign": "they agree", "bonds_cut": {"Mo–N": 3}, "atoms_tried": 3, "largest_move_of_the_rest_Å": 0.22, "doubts": ["Some of these results are doubtful; see the notes after them."], "notes_on_the_results": {"doubts": ["It's magnetic in r²SCAN+rVV10 (8.7 μB over all atoms) but hardly or not at all in RPBE, so that may be r²SCAN's known excess of magnetism.", "In r²SCAN+rVV10 the program warned of: unconfirmed state.", "In RPBE the program warned of: unconfirmed state.", "In rev-vdW-DF2 the program warned of: unconfirmed state."]}}]}, "the_modified_layer": {"about": "All in r²SCAN+rVV10, as means over each group. For the surface's own atoms, two numbers are the values before and after the modification. Bonds are judged by distance. A back bond joins two of the starting surface's atoms, other than H and terminal groups, and counts as broken once it's 25% longer or another atom has gone into it. ICOHP (more negative for a stronger covalent bond, and not a bond energy) and the bond order ICOBI come from our DFT code's own, still provisional projection, and compare only between bonds of the same elements. Bader's charges are left out where their basins are in doubt. Löwdin's depend on the projection, and show only trends.", "added_atoms": [{"atoms": "4 O, bonded to 2 Mo", "height_over_those_Å": 1.1, "Bader_charge_e": -0.97, "Löwdin_charge_e": -0.56, "O–Mo": {"length_Å": 1.909, "range_Å": [1.78, 2.09], "ICOHP_eV": -5.96, "ICOBI": 0.85}}, {"atoms": "4 O, bonded to 3 Mo", "height_over_those_Å": 1.06, "Bader_charge_e": -1.09, "Löwdin_charge_e": -0.62, "O–Mo": {"length_Å": 2.047, "range_Å": [1.97, 2.2], "ICOHP_eV": -4.06, "ICOBI": 0.56}}, {"atoms": "4 O, bonded to 4 Mo", "height_over_those_Å": 0.56, "Bader_charge_e": -1.19, "Löwdin_charge_e": -0.71, "O–Mo": {"length_Å": 2.153, "range_Å": [2.01, 2.33], "ICOHP_eV": -3.09, "ICOBI": 0.4}}], "lowest_and_highest_added_atom_over_the_starting_top_Å": [-0.23, 1.59], "mean_distance_to_the_nearest_like_added_atom_Å": {"O": 2.93}, "the_surface's_atoms": [{"atoms": "6 Mo, bonded to 1 O of the added atoms", "rise_Å": -0.03, "Bader_charge_e": [0.72, 1.16], "change_of_Löwdin_charge_e": 0.25, "size_of_the_Hirshfeld_moment_μB": [0.01, 0.08], "back_bonds_an_atom": {"before": 4.3, "kept": 4.2, "broken": 0.2, "new": {"N": 0.5}}, "kept_back_bonds": {"to": "Mo, N", "length_Å": [2.346, 2.43], "ICOHP_eV": [-2.94, -2.68], "ICOBI": [0.532, 0.419]}}, {"atoms": "8 Mo, bonded to 2 O of the added atoms", "rise_Å": 0.13, "Bader_charge_e": [0.78, 1.41], "change_of_Löwdin_charge_e": 0.39, "back_bonds_an_atom": {"before": 3.5, "kept": 3.5, "new": {"Mo": 0.2}}, "kept_back_bonds": {"to": "Mo, N", "length_Å": [2.284, 2.326], "ICOHP_eV": [-3.37, -3.19], "ICOBI": [0.595, 0.52]}}, {"atoms": "2 Mo, bonded to 3 O of the added atoms", "rise_Å": 0.57, "Bader_charge_e": [0.94, 1.96], "change_of_Löwdin_charge_e": 0.64, "size_of_the_Hirshfeld_moment_μB": [0.01, 0.06], "back_bonds_an_atom": {"before": 3.0, "kept": 2.0, "broken": 1.0}, "kept_back_bonds": {"to": "N", "length_Å": [2.067, 2.085], "ICOHP_eV": [-4.13, -4.25], "ICOBI": [0.618, 0.598]}}, {"atoms": "2 Mo, bonded to 4 O of the added atoms", "rise_Å": 0.68, "Bader_charge_e": [0.62, 1.8], "change_of_Löwdin_charge_e": 0.74, "back_bonds_an_atom": {"before": 4.0, "kept": 1.0, "broken": 3.0, "new": {"N": 1.0}}, "kept_back_bonds": {"to": "Mo", "length_Å": [2.694, 3.035], "ICOHP_eV": [-2.27, -0.69], "ICOBI": [0.667, 0.203]}}], "broken_back_bonds_in_the_cell": 12, "the_cell's_net_and_summed_absolute_moments_μB": {"before": [2.09, 7.2], "after": [3.55, 8.0], "note": "6.7 of that last sum lies on the held atoms at the slab's back, and not in the modified layer."}}, "levels_eV": {"work_function_before_and_after": {"r²SCAN+rVV10": [3.79, 4.75], "RPBE": [3.61, 4.5], "rev-vdW-DF2": [4.12, 4.97]}, "its_change": {"r²SCAN+rVV10": 0.96, "RPBE": 0.88, "rev-vdW-DF2": 0.84}}, "other_structures": {"others_that_r²SCAN+rVV10_relaxed_to_within_0.01_to_0.2_eV_a_cell": 3, "some_with_other_sites_or_bonds (which needn't be the next lowest)": [{"r²SCAN+rVV10_energy_above_this_one_eV_a_cell": 0.03, "added_atoms": "5 O bonded to 3 Mo; 4 O bonded to 2 Mo; 2 O bonded to 4 Mo, with at least one of those over 0.6 Å above it; 1 O bonded to 4 Mo. Broken bonds of the surface's own: 13. New ones: 7."}, {"r²SCAN+rVV10_energy_above_this_one_eV_a_cell": 0.07, "added_atoms": "5 O bonded to 3 Mo; 4 O bonded to 2 Mo; 2 O bonded to 4 Mo; 1 O bonded to 4 Mo, with at least one of those over 0.6 Å above it. Broken bonds of the surface's own: 13. New ones: 8."}, {"r²SCAN+rVV10_energy_above_this_one_eV_a_cell": 0.13, "added_atoms": "4 O bonded to 2 Mo; 4 O bonded to 4 Mo; 3 O bonded to 3 Mo; 1 O bonded to 5 Mo. Broken bonds of the surface's own: 12. New ones: 8."}]}, "structure": {"about": "Relaxed in r²SCAN+rVV10, in Cartesian Å, and without its 48 deepest atoms.", "cell": [[12.014, 0.0, 0.0], [0.0, 12.014, 0.0], [0.0, 0.0, 26.0]], "added": ["O 7.66 1.46 9.95", "O 7.58 7.56 9.79", "O 7.75 10.54 9.73", "O 7.42 4.51 9.48", "O 5.26 6.11 9.42", "O 5.40 9.10 9.42", "O 5.41 0.08 9.26", "O 11.90 3.32 9.25", "O 12.00 9.00 9.12", "O 5.66 3.07 8.20", "O 9.32 6.10 8.17", "O 9.48 0.13 8.14"], "others": ["Mo 7.56 2.79 8.78", "Mo 7.10 6.20 8.65", "Mo 7.26 11.90 8.64", "Mo 7.26 9.03 8.49", "N 0.10 6.13 8.44", "N 0.18 0.10 8.39", "N 3.04 11.78 8.31", "N 3.05 3.11 8.28", "N 2.77 6.13 8.27", "Mo 4.55 7.61 8.26", "N 3.05 9.05 8.25", "N 9.35 3.04 8.19", "Mo 4.78 10.48 8.17", "N 9.29 9.08 8.16", "Mo 4.31 1.42 8.15", "Mo 1.39 4.47 8.15", "Mo 10.89 1.77 8.14", "Mo 10.81 4.52 8.14", "Mo 10.87 10.48 8.13", "Mo 1.37 7.76 8.09", "Mo 10.68 7.67 8.08", "Mo 4.37 4.86 8.08", "Mo 1.48 10.42 8.04", "Mo 1.79 1.43 7.98", "N 7.44 1.42 7.06", "N 7.44 7.52 6.94", "Mo 11.99 5.99 6.22", "Mo 2.96 0.00 6.21", "Mo 3.03 5.94 6.20", "Mo 5.94 8.84 6.20", "Mo 12.00 11.98 6.20", "Mo 11.94 2.98 6.19", "Mo 6.03 6.08 6.17", "Mo 8.87 0.14 6.17", "Mo 11.93 8.98 6.16", "Mo 6.01 2.74 6.15", "Mo 6.06 0.02 6.14", "Mo 3.00 3.10 6.13", "Mo 8.93 6.23 6.13", "Mo 3.02 9.01 6.13", "Mo 8.97 8.95 6.12", "Mo 8.94 2.90 6.11", "N 10.40 10.54 6.11", "N 10.34 4.54 6.11", "N 4.52 10.56 6.11", "N 4.65 4.42 6.10", "N 1.52 7.46 6.08", "N 1.44 1.56 6.03"]}, "notes_on_the_results": {"doubts": ["It's magnetic in r²SCAN+rVV10 (8.0 μB over all atoms) but hardly or not at all in RPBE, so that may be r²SCAN's known excess of magnetism.", "Of the starting surface: It's magnetic in r²SCAN+rVV10 (7.2 μB over all atoms) but hardly or not at all in RPBE, so that may be r²SCAN's known excess of magnetism."]}, "run_times": ["r²SCAN+rVV10 relaxation of the starting surface in our DFT code, with other functionals' single points (96 atoms): 3,302 s on 32 vCPUs (AMD EPYC).", "r²SCAN+rVV10 relaxations of a gas in our DFT code, with other functionals' single points, 7 runs (1 to 4 atoms): 29 to 924 s each on 8 vCPUs (AMD EPYC).", "relaxations with the treatment undone, on the learned potential PET-MAD-S (1.6): 28 s on 32 vCPUs (Intel Xeon 6975P-C).", "r²SCAN+rVV10 relaxations of the surfaces that products leave behind, in our DFT code, with other functionals' single points (95 atoms): 12,346 s on 32 vCPUs (AMD EPYC).", "basin hopping on the learned potentials PET-MAD-XS and PET-MAD-S (1.6), 2 runs (108 atoms): 2,866 to 3,986 s each on 16 vCPUs (AMD EPYC).", "random changes to structures, with no calculation: 6 s on 4 vCPUs (Intel Xeon).", "relaxations with a learned potential, and not DFT (108 atoms): 35 s on one shared H100.", "r²SCAN+rVV10 relaxations of a coverage's candidates in our DFT code, with other functionals' single points (108 atoms): 41,367 s on 32 vCPUs (Intel Xeon).", "r²SCAN+rVV10 relaxations of a coverage's candidates in our DFT code, with other functionals' single points, 2 runs (108 atoms): 5,011 to 12,158 s each on 60 vCPUs (AMD EPYC).", "r²SCAN+rVV10 relaxations of the surfaces that products leave behind, in our DFT code, with other functionals' single points (107 atoms): 14,117 s on 60 vCPUs (AMD EPYC)."]}